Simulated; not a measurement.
{"formula": "Sr2Y2Si2O", "space_group": "I4/mmm", "property": "electric field gradients and quadrupole couplings", "method": {"name": "r²SCAN", "program": "dft", "known_error": "In our tests on 74 crystals, 83 quadrupole couplings of various elements lay typically 10% from the measured ones, and within 25% four times in five, though small ones can be far off."}, "notes": ["The gradients are for atoms at rest. Vzz is the tensor's principal value of largest size. A coupling is the size of eQVzz/h, for the isotope's tabulated quadrupole moment Q (Stone, IAEA, INDC(NDS)-0833, 2021)."], "caution": "Some of these results are doubtful; see the notes after them.", "structure": {"cell": {"a": 4.638, "c": 16.476}, "sites": [["Sr", "4e", 0, 0, 0.1752], ["Y", "4c", 0, 0.5, 0], ["Si", "4e", 0, 0, 0.3778], ["O", "2a", 0, 0, 0]], "relaxed_in": "r²SCAN", "starting_structure": "a guess, made by putting other elements into a known structure and scaling its cell"}, "values": {"sites": {"Sr": {"Vzz_1e21_V_per_m2": 0.58, "asymmetry": 0.0, "isotope": "87Sr", "quadrupole_coupling_size_MHz": 4.3, "highest_NQR_line_MHz": 0.717}, "Y": {"Vzz_1e21_V_per_m2": -4.75, "asymmetry": 0.39}, "Si": {"Vzz_1e21_V_per_m2": -0.91, "asymmetry": 0.0}, "O": {"Vzz_1e21_V_per_m2": 1.66, "asymmetry": 0.0, "Vzz_axis": "along c", "isotope": "17O", "quadrupole_coupling_size_MHz": 1.03, "highest_NQR_line_MHz": 0.309}}}, "ground_state": {"method": "r²SCAN", "program": "dft", "energy_above_hull_meV_per_atom": 0, "magnetic_order": "none"}, "notes_on_the_results": {"notes": ["By Löwdin's projections, O's p orbital along the axis of Vzz holds 1.65 electrons, and the two across it 1.66 each on average. These counts move charge from anions to cations, so they compare only between sites with like neighbours, and to about 0.03 electron. In our tests an imbalance of under 0.2 electron followed the gradient poorly.", "At Sr, Y and Si, a coarser mesh of k-points may change the gradient by up to a quarter, or by 0.04 × 10²¹ V/m² where it is small.", "The remaining notes are on the crystal's structure and ground state.", "The ground state's bands, in r²SCAN, touch or overlap only slightly, and that functional can close a real gap."]}, "run_times": {"this_property": ["r²SCAN single point with electric field gradients (7 atoms, 2,352 k-points): 7 s on 16 vCPUs (AMD EPYC).", "r²SCAN single point with electric field gradients (7 atoms, 1,125 k-points): 12 s on 4 vCPUs (AMD EPYC).", "r²SCAN single point (7 atoms, 512 k-points): 13 s on 4 vCPUs (AMD EPYC).", "Together these used 3.5 vCPU-minutes."]}}